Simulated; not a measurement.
{"title": "Selective deposition: Ru(tmm)(CO)₃ [tricarbonyl(trimethylenemethane)ruthenium] on a layer of the inhibitor BuPO₃H₂ [butylphosphonic acid] on wurtzite CoO(0001) with 5.7 bridging OH per nm² (a model of cobalt's native oxide)", "layer": {"each_molecule_binds_by": "BuPO₃H₂ → PC₄H₁₀O₃* + H*", "molecules_in_the_full_cell": 4, "molecules_per_nm2": 2.8, "note": "The layer is taken as given here, whether or not it would form and last at a process's temperature. Its groups differ in their H atoms, and by their shortest bonds the cell has 3 PC₄H₉O₃ and 1 PC₄H₁₀O₃."}, "notation": "A star marks what is bound to the surface, and an inhibitor's group is written as its formula in square brackets.", "series": [{"series": "Selective deposition: Ru(tmm)(CO)₃ [tricarbonyl(trimethylenemethane)ruthenium] on a layer of BuPO₃H₂ [butylphosphonic acid] on each surface", "what_changes": "the surface"}, {"series": "Selective deposition: each precursor on a layer of BuPO₃H₂ [butylphosphonic acid] on wurtzite CoO(0001) with 5.7 bridging OH per nm² (a model of cobalt's native oxide)", "what_changes": "the precursor"}, {"series": "Selective deposition: Ru(tmm)(CO)₃ [tricarbonyl(trimethylenemethane)ruthenium] on a layer of each inhibitor on wurtzite CoO(0001) with 5.7 bridging OH per nm² (a model of cobalt's native oxide)", "what_changes": "the inhibitor"}], "method": {"slab": "The slab was cut from the bulk crystal, with 3 bilayers, an OH across each pair of top Co, and H on half of its back's O, so that every Co is Co(II) with four bonds. The whole slab was relaxed, and its lowest bilayer then held. An anneal with a learned potential moved half of the OH to other pairs, which r²SCAN+rVV10 found lower. Its moments are opposed, in the lowest collinear order that a search found, and its lattice is kept hexagonal. Learned potentials proposed the layer's packing. For this record DFT relaxed all but the 40 held atoms of the slab's 196 (Co₄₈P₄C₁₆H₆₀O₆₈), in a periodic cell of 12.74 by 12.74 Å at 120° (1.40 nm²) that is 30 Å high. Those atoms and that height are the full layer's.", "dft": "Plane-wave PAW DFT, with a cutoff of 540 eV (around which the plane waves fade out), the Γ point alone, Gaussian smearing of 0.01 eV and a dipole correction. Each gas is one molecule in a box, at the same cutoff. Structures were converged on r²SCAN+rVV10's own forces, to 0.05 eV/Å, or at worst 0.1, unless a doubt says otherwise, by our optimiser, in which a learned potential only chooses the next point. Each energy is then a single point with a search for lower electronic states, magnetic ones included. That search keeps the slab's magnetic order. The values in HSE06-D3(BJ), optB88-vdW and rev-vdW-DF2 are such single points on r²SCAN+rVV10's structures, and not those methods' own minima or saddles.", "search": "The structures were proposed by the potential PET-MAD (PET-MAD-S 1.6, learned from r²SCAN without spin), with D3(BJ) added. For binding, the whole precursor was dropped on the layer from up to 28 starts, and the lowest were briefly annealed with the layer. A reaction's own start counts as bound too, unless the potential's way in to it has a hump that would hinder it. A lower start behind such a hump is noted, or listed as a reaction if it binds by over 1.8 eV. Each search's energies count from the lowest, in DFT, of a few forms of the layer alone, among them any lower one that it had itself made. These reactions were searched, unless a note says otherwise: up to three sorts with the face itself, at the roomiest places that the layer leaves, and the likeliest of a few sorts of attack on the inhibitor. For each, the precursor was lowered into the layer from up to 28 starts, held with its bonds half made, and annealed. The lowest structures were climbed to saddles, or scanned along those bonds. Where the top was low, the precursor was also drawn back out by stages, to look for a higher point on its way in. DFT then converged the best path's top and its products, but didn't follow the path between them. A saddle has a negative curvature in DFT along the reacting bonds, and may have soft unstable motions besides. Where none was reached, the top is a structure that springs held, without the springs' energy, which can lie above or below the true saddle. Where the way in has a top too, the values are for the one whose free energy at 500 K is estimated to be higher, and each rate takes whichever is higher by its own method and temperature. One search or more was repeated with springs that keep the face's reacting atoms or the attacked inhibitor in place, as its first path had strayed. That can also bar a real path, such as one that pulls an atom out of the face. A second learned potential also annealed some of the best structures, and its structure is used where DFT found that clearly lower. A lower pose or path, or another reaction altogether, may exist.", "states": "All of these are r²SCAN+rVV10's, unless a key names another method. An atom's number is its place in the cell, and a bonded neighbour is any atom within about 1.3 times the sum of the covalent radii, which at a saddle can be a mere contact. Energies count from the surface before the step, with any arriving gas far away. Atoms' moments are Hirshfeld's. A slab's gap and edges are those of the whole thin slab at its k-points, surface states and underside included, so they aren't the material's own. The dipole is the whole cell's, and is positive where its positive end is on top. The room above a site is the mean distance to the inhibitors' nearest heavy atom from points 1.5, 3 and 4.5 Å above it, each counted up to 6 Å. Positions are those of the precursor and the atoms that hold it, with the vacuum along +z.", "rates": "Rates are by transition-state theory, from each named method's energies on r²SCAN+rVV10's structures, with a value for each temperature. The spread is the range of the methods' logarithms. rev-vdW-DF2 and optB88-vdW are close kin, so their agreement shows little. Gases are ideal, with their translation, rigid rotation, symmetry number and spin. Calculated vibrations are r²SCAN+rVV10's harmonic ones, of the whole molecule and of the surface's light atoms that it engages. A small imaginary one counts as real, and any under 50 cm⁻¹ is raised to that. Vibrations from the clean face are r²SCAN+rVV10's harmonic ones for the same sort of state without the inhibitor, so they leave out any entropy that crowding takes. Estimated vibrations come from a rule of ours, which turns a gas's rigid motions into soft vibrations and is fitted to calculated ones, so their prefactors are only typical ones. On 919 calculated states, most of them outside that fit, it misses the free energy's thermal part by 12% on average (about 13-fold in a rate at 280 °C), and by far more with bulky ligands, so it's shifted to match a like calculated state where there is one. For a bulky precursor that is bonded or reacting on an insulator's layer, that shift instead comes from fits of ours to how tightly its structure is held, made on about 4,000 calculated states. With each face left out in turn, they miss those states' thermal part by 5% on average (about threefold in a rate at 250 °C). They're less sure in the most crowded states, and at a top that is no saddle. Every site is taken to cover 0.2 nm², to match the calculated one, to ignore its neighbours and to trap each molecule that strikes it while it's empty. Desorption follows from that by detailed balance. “At once” marks a constant over kT/h, about 10¹³ s⁻¹, where this theory fails and no spread is given. A reaction's rate is how fast an unreacted site is converted for good, if that were its only reaction. A product can fall back until its by-product leaves, or until a further step uses it up, which is assumed to take a second. Only the time that a site spends unreacted is counted, so a rate can exceed that step's. The rate includes the wait for a molecule, so it can't exceed the collisions, and methods that all reach that limit may still differ on the barrier. Tunnelling, other conformers and a weakly bound molecule's free gliding are left out, so the spread isn't the whole error. These are single steps on an ideal face, and not rates of growth."}, "known_errors": ["This method's transition states missed our check against measurements: r²SCAN+rVV10 put 18 of 19, mostly of small molecules on silicon and metals, lower against the gas than experiments do, and was off by 0.38 eV on average (76% of their mean size, or 3.7 decades in a rate at 250 °C), and rev-vdW-DF2 by 0.30 eV (59%). A second check judged r²SCAN+rVV10's mean errors by pass marks that we fixed beforehand. Its measurements are mostly of small molecules, and its desorptions mostly of weakly bound ones, near 200 K. The 55 free-energy barriers to desorption from metals were 22% off, mostly too high, which passes, but is no better than guessing one value for all (rev-vdW-DF2 was 30% off, mostly too low, and misses). Without Au and Ag r²SCAN+rVV10's error is 32%, which would miss. The 31 on bare oxides and graphite were 18% off, which passes (rev-vdW-DF2 was 29% off, and misses). The 20 prefactors of desorption were 1.5 decades off, mostly too high, which only just passes, but is no better than guessing one value for all. The 16 free-energy barriers to a first reaction on metals were 26% off, mostly too low, which misses (rev-vdW-DF2 was 26% off, mostly too low, and misses). The 14 free-energy barriers to a layer's decomposition on metals were 51% off, mostly too high, which misses, and is no better than guessing one value for all (rev-vdW-DF2 was 50% off, and misses). The worst was four times too high, in a perfect layer that left its fragments no free site, and 3 more layers gave no value. The 10 chances that a precursor reacts at a collision were 4.2 decades off, too high in 8, which misses, and is no better than guessing one value for all (rev-vdW-DF2 was 4.0 decades off, too high in 8, and misses). About half of those references are our estimates from the dose that saturates a face, whereas the calculation is for its best site. The 12 chances that H₂ or CH₄ reacts at a collision with a metal were 1.6 decades off, too high in 12, which passes (rev-vdW-DF2 was 1.0 decades off, too high in 10, and passes). The 43 full layers' densities were 27% off, which misses. On metals the outcome was right for 42 of 43 molecules that react on heating, and 18 of 27 that leave whole, which misses. Another 5 of its slowest cases hadn't ended. No rate was checked for a precursor of Mo, Ru or Hf, on a native oxide, or for any precursor on a layer.", "The layer is one packing in a small periodic cell, on an ideal slab, and a missing molecule repeats in every cell. A real layer has a range of gaps, and boundaries and dirt, and can spread aside to make room. A co-reactant can also change it, as by hydrolysing a silane's remaining ligands. So these numbers don't say whether a real film grows. No barrier in a layer has been checked against a measurement.", "Forty cases on layers were searched again, from another seed and with twice the effort. In r²SCAN+rVV10, 76 bound states moved by 0.06 eV on average (5% of the binding), and three were lower by 0.2 to 0.9 eV. 126 reactions' tops moved by 0.15 eV (13% of their mean distance from the gas's level): 12 were lower by 0.2 to 1.3 eV, and 14 higher by 0.2 to 1.0. So the fastest rate at 250 °C moved over a hundredfold on 17 of 75 faces. Both searches share their potentials and their rules for sites, and can miss the same path.", "Outside the rates, energies are electronic ones, extrapolated to no smearing, with no zero-point, thermal or entropy terms and no spin–orbit coupling. They hold for this slab and coverage, and the slab's size wasn't varied for this case.", "These are calculated steps on ideal slabs, and no forecast of whether or where a film grows, even where the methods agree. A rule that we built on such steps called 22 of 50 published cases of selective deposition rightly (44%), where always saying “no selectivity” gets 25.", "On the cobalt oxide, rev-vdW-DF2 and optB88-vdW nearly close the slab's gap (to 0.1 and 0.2 eV, against 0.9 in r²SCAN+rVV10 and 2.6 in HSE06-D3(BJ)), so their values there deserve less trust. For two layers' loss by heat they put the products 0.4 to 1.1 eV (18 to 36%) below r²SCAN+rVV10's, where HSE06-D3(BJ) put them 0.3 eV above."], "doubts": ["A real native oxide is disordered, has the metal beneath it, and is closer to Co(OH)₂ and rock-salt CoO, whose Co has six bonds. Wurtzite stands in for those because a rock-salt slab had several orbital states within about 0.1 eV, between which repeated runs differed. No Hubbard U is applied to Co."], "on_the_full_layer": {"the_layer_alone": {"room_above_the_roomiest_site_Å": 3.6, "moments_muB": {"cell": 0.0, "Co87": -2.59, "Co86": 2.59, "Co82": -2.57, "Co93": 2.55}, "gap_eV": {"r²SCAN+rVV10": 0.98, "HSE06-D3(BJ)": 2.67}, "band_edges_from_the_vacuum_eV": {"r²SCAN+rVV10": {"highest_filled": -3.76, "lowest_empty": -2.79}, "HSE06-D3(BJ)": {"highest_filled": -4.94, "lowest_empty": -2.27}}, "dipole_e_Å": -0.39}, "binding": {"value": {"quantity": "adsorption energy of the whole precursor, which is negative where it binds", "eV": {"r²SCAN+rVV10": -0.62, "HSE06-D3(BJ)": -0.62, "optB88-vdW": -0.86, "rev-vdW-DF2": -0.52}, "agreement": "The slab's 4 methods with dispersion agree on the sign, and span 0.34 eV, or 55% of r²SCAN+rVV10's value."}, "held_by": "no bond or hydrogen bond, going by distances", "shortest_distances_Å": {"its H to an inhibitor's H": 2.17}, "height_of_its_Ru_above_the_undisturbed_layer's_highest_heavy_atom_Å": -0.6, "bader_charge_of_the_bound_molecule_e": 0.0}, "reactions": [{"sort": "loss of its CO to the gas", "equation": "Ru(tmm)(CO)₃ → Ru(tmm)(CO)₂* + CO"}, {"sort": "addition of the face's O–H to its tmm ligand and its Ru", "equation": "O–H* + Ru(tmm)(CO)₃ → O–Ru(CO)₃(tmm·H)*"}, {"sort": "scission of one of its C–H bonds", "equation": "Ru(tmm)(CO)₃ → C₇H₅O₃Ru* + H*, by C–H scission, and then H₂O leaves to the gas"}, {"sort": "an attack at a lone pair of the inhibitor's O", "equation": "[C₄H₁₀O₃P]* + Ru(tmm)(CO)₃ → [C₄H₁₀O₃P]Ru(tmm)(CO)₂* + CO"}], "rates": {"celsius": [150, 250, 350], "gas_pressure_Pa": 10, "log10_collisions_with_a_site_per_second": [4.2, 4.2, 4.1], "the_whole_molecule": {"vibrations": "estimated", "entropy_of_adsorption_J_per_mol_K_at_250_C_and_1_bar": -184, "desorption": {"log10_prefactor_per_second_at_250_C": 17.6, "arrhenius_activation_energy_eV_at_250_C": {"r²SCAN+rVV10": 0.51, "optB88-vdW": 0.74, "HSE06-D3(BJ)": 0.51}, "log10_rate_constant_per_second": {"r²SCAN+rVV10": [11.5, 12.7, "at once"], "rev-vdW-DF2": [12.7, "at once", "at once"], "optB88-vdW": [8.7, 10.4, 11.5], "HSE06-D3(BJ)": [11.5, 12.6, "at once"], "spread": [4.0, null, null]}}, "log10_share_of_sites_taken_if_it_did_not_react": {"r²SCAN+rVV10": [-7.3, -8.5, -9.3], "rev-vdW-DF2": [-8.4, -9.5, -10.1], "optB88-vdW": [-4.5, -6.2, -7.4], "HSE06-D3(BJ)": [-7.2, -8.5, -9.3], "spread": [3.9, 3.3, 2.7]}}, "reactions": [{"equation": "Ru(tmm)(CO)₃ → Ru(tmm)(CO)₂* + CO"}, {"equation": "O–H* + Ru(tmm)(CO)₃ → O–Ru(CO)₃(tmm·H)*"}, {"equation": "Ru(tmm)(CO)₃ → C₇H₅O₃Ru* + H*, by C–H scission, and then H₂O leaves to the gas"}, {"equation": "[C₄H₁₀O₃P]* + Ru(tmm)(CO)₃ → [C₄H₁₀O₃P]Ru(tmm)(CO)₂* + CO, where the inhibitor's group is in square brackets", "vibrations": "estimated", "over_its_transition_state_from_the_bound_molecule": {"log10_prefactor_per_second_at_250_C": 12.9, "arrhenius_activation_energy_eV_at_250_C": {"r²SCAN+rVV10": 1.84, "rev-vdW-DF2": 1.82, "optB88-vdW": 1.71, "HSE06-D3(BJ)": 1.88}, "log10_rate_constant_per_second": {"r²SCAN+rVV10": [-9.1, -4.9, -2.0], "rev-vdW-DF2": [-8.8, -4.7, -1.8], "optB88-vdW": [-7.5, -3.6, -0.9], "HSE06-D3(BJ)": [-9.5, -5.2, -2.3], "spread": [2.0, 1.6, 1.4]}}, "log10_reverse_rate_constant_per_second": {"r²SCAN+rVV10": [8.0, 8.8, 9.5], "rev-vdW-DF2": [8.5, 9.2, 9.8], "optB88-vdW": [8.3, 9.1, 9.7], "HSE06-D3(BJ)": [8.1, 8.9, 9.5], "spread": [0.5, 0.4, 0.3]}, "log10_chance_that_a_colliding_molecule_reacts_before_it_leaves": {"r²SCAN+rVV10": [-20.6, -17.6, -15.5], "rev-vdW-DF2": [-21.5, -18.3, -16.1], "optB88-vdW": [-16.2, -14.0, -12.5], "HSE06-D3(BJ)": [-21.0, -17.9, -15.7], "spread": [5.3, 4.3, 3.6]}, "log10_rate_per_site_per_second_if_it_were_the_only_reaction": {"r²SCAN+rVV10": [-16.3, -13.4, -11.3], "rev-vdW-DF2": [-17.3, -14.1, -12.0], "optB88-vdW": [-11.9, -9.8, -8.3], "HSE06-D3(BJ)": [-16.7, -13.7, -11.6], "spread": [5.4, 4.3, 3.7]}}]}}, "on_the_layer_with_one_molecule_missing": {"the_layer_alone": {"room_above_the_roomiest_site_Å": 3.9, "moments_muB": {"cell": 0.0, "Co86": 2.6, "Co87": -2.58, "Co82": -2.58, "Co96": -2.52}, "gap_eV": {"r²SCAN+rVV10": 0.92, "HSE06-D3(BJ)": 2.67}, "band_edges_from_the_vacuum_eV": {"r²SCAN+rVV10": {"highest_filled": -4.2, "lowest_empty": -3.27}, "HSE06-D3(BJ)": {"highest_filled": -5.45, "lowest_empty": -2.79}}, "dipole_e_Å": -0.77}, "binding": {"value": {"quantity": "adsorption energy of the whole precursor, which is negative where it binds", "eV": {"r²SCAN+rVV10": -0.97, "HSE06-D3(BJ)": -0.98, "optB88-vdW": -1.2, "rev-vdW-DF2": -0.84}, "agreement": "The slab's 4 methods with dispersion agree on the sign, and span 0.36 eV, or 37% of r²SCAN+rVV10's value."}, "held_by": "no bond or hydrogen bond, going by distances", "shortest_distances_Å": {"its H to the face's O": 2.4}, "height_of_its_Ru_above_the_undisturbed_layer's_highest_heavy_atom_Å": -1.5, "bader_charge_of_the_bound_molecule_e": -0.02}, "reactions": [{"sort": "loss of its CO to the gas", "equation": "Ru(tmm)(CO)₃ → Ru(tmm)(CO)₂* + CO"}, {"sort": "addition of the face's O–H to its tmm ligand and its Ru", "equation": "O–H* + Ru(tmm)(CO)₃ → O–Ru(CO)₃(tmm·H)*"}, {"sort": "scission of one of its C–H bonds", "equation": "Ru(tmm)(CO)₃ → C₇H₅O₃Ru* + H*, by C–H scission, and then H₂O leaves to the gas"}, {"sort": "an attack at a lone pair of the inhibitor's O", "equation": "[C₄H₉O₃P]* + Ru(tmm)(CO)₃ → [C₄H₉O₃P]Ru(tmm)(CO)₂* + CO", "outcome": "DFT converged a saddle. On the way in between the inhibitors, the potential found no hump that lay above both its own top of the reaction and a level 1.1 eV under the gas.", "doubts": ["Some of these results are doubtful; see the notes after them."], "values": [{"quantity": "energy of the saddle, from the layer and the gas apart", "eV": {"r²SCAN+rVV10": 1.07, "HSE06-D3(BJ)": 1.05, "optB88-vdW": 0.7, "rev-vdW-DF2": 1.09}, "agreement": "The slab's 4 methods with dispersion agree on the sign, and span 0.39 eV, or 36% of r²SCAN+rVV10's value."}, {"quantity": "barrier, from the bound precursor to the saddle", "eV": {"r²SCAN+rVV10": 2.04, "HSE06-D3(BJ)": 2.04, "optB88-vdW": 1.9, "rev-vdW-DF2": 1.92}, "agreement": "The slab's 4 methods with dispersion span 0.14 eV, or 7% of r²SCAN+rVV10's value."}, {"quantity": "reaction energy with all the products on the surface, from the layer and the gas apart", "eV": {"r²SCAN+rVV10": 0.59, "HSE06-D3(BJ)": 0.54, "optB88-vdW": 0.27, "rev-vdW-DF2": 0.68}, "agreement": "The slab's 4 methods with dispersion agree on the sign, and span 0.41 eV, or 69% of r²SCAN+rVV10's value."}, {"quantity": "reaction energy with its last product in the gas, from the layer and the gas apart", "eV": {"r²SCAN+rVV10": 0.73, "HSE06-D3(BJ)": 0.65, "optB88-vdW": 0.44, "rev-vdW-DF2": 0.77}, "agreement": "The slab's 4 methods with dispersion agree on the sign, and span 0.33 eV, or 45% of r²SCAN+rVV10's value."}], "states": [{"state": "the reaction's top", "energy_eV": 1.07, "lengths_Å": {"Ru178–O128": 2.64, "Ru178–C189": 2.69}, "height_of_its_Ru_above_the_undisturbed_layer's_highest_heavy_atom_Å": -1.3, "other_changes_among_the_surface's_own_bonds": "Co82–O128 parted", "bonded_neighbours_Å": {"O128": "P125 1.52", "Ru178": "C191 1.87, C193 1.88, C180 2.08, C182 2.13, C179 2.28, C181 2.29", "C189": "O190 1.14"}, "bader_charges_e": {"O128": -1.53, "Ru178": 0.91, "C189": 1.13}, "moments_muB": {"cell": 0.0, "Co87": -2.6, "Co86": 2.6, "Co95": 2.53, "Co91": -2.52}, "gap_eV": {"r²SCAN+rVV10": 1.02, "HSE06-D3(BJ)": 2.58}, "dipole_e_Å": -1.17}, {"state": "the products on the surface", "energy_eV": 0.59, "lengths_Å": {"Ru178–O128": 2.24, "Ru178–C189": 4.09}, "height_of_its_Ru_above_the_undisturbed_layer's_highest_heavy_atom_Å": -1.6, "other_changes_among_the_surface's_own_bonds": "Co82–O128 parted", "bonded_neighbours_Å": {"O128": "P125 1.53, Ru178 2.24", "Ru178": "C191 1.87, C193 1.87, C180 2.07, C182 2.16, C181 2.26, C179 2.27, O128 2.24", "C189": "O190 1.13"}, "bader_charges_e": {"O128": -1.51, "Ru178": 0.94, "C189": 1.21}, "moments_muB": {"cell": 0.0, "Co87": -2.6, "Co86": 2.6, "Co94": -2.53, "Co95": 2.53}, "gap_eV": {"r²SCAN+rVV10": 1.02, "HSE06-D3(BJ)": 2.61}, "dipole_e_Å": -1.33}, {"state": "the surface without what leaves", "energy_eV": 0.73, "lengths_Å": {"Ru178–O128": 2.24}, "height_of_its_Ru_above_the_undisturbed_layer's_highest_heavy_atom_Å": -1.6, "other_changes_among_the_surface's_own_bonds": "Co82–O128 parted", "bonded_neighbours_Å": {"O128": "P125 1.52, Ru178 2.24", "Ru178": "C191 1.87, C193 1.88, C180 2.07, C182 2.16, C181 2.25, C179 2.27, O128 2.24"}, "bader_charges_e": {"O128": -1.51, "Ru178": 0.94}, "moments_muB": {"cell": 0.0, "Co86": 2.6, "Co87": -2.6, "Co82": -2.53, "Co95": 2.53}, "gap_eV": {"r²SCAN+rVV10": 1.02, "HSE06-D3(BJ)": 2.59}, "dipole_e_Å": -1.33}], "notes_on_the_results": {"doubts": ["Its saddle wasn't followed down to the reactants and the products."]}}], "rates": {"celsius": [150, 250, 350], "gas_pressure_Pa": 10, "log10_collisions_with_a_site_per_second": [4.2, 4.2, 4.1], "the_whole_molecule": {"vibrations": "estimated", "entropy_of_adsorption_J_per_mol_K_at_250_C_and_1_bar": -184, "desorption": {"log10_prefactor_per_second_at_250_C": 17.6, "arrhenius_activation_energy_eV_at_250_C": {"r²SCAN+rVV10": 0.86, "rev-vdW-DF2": 0.72, "optB88-vdW": 1.09, "HSE06-D3(BJ)": 0.87}, "log10_rate_constant_per_second": {"r²SCAN+rVV10": [7.3, 9.3, 10.6], "rev-vdW-DF2": [8.9, 10.6, 11.7], "optB88-vdW": [4.6, 7.1, 8.7], "HSE06-D3(BJ)": [7.2, 9.2, 10.5], "spread": [4.3, 3.5, 3.0]}}, "log10_share_of_sites_taken_if_it_did_not_react": {"r²SCAN+rVV10": [-3.1, -5.1, -6.4], "rev-vdW-DF2": [-4.7, -6.4, -7.6], "optB88-vdW": [-0.5, -2.9, -4.6], "HSE06-D3(BJ)": [-3.0, -5.0, -6.4], "spread": [4.2, 3.5, 3.0]}}, "reactions": [{"equation": "Ru(tmm)(CO)₃ → Ru(tmm)(CO)₂* + CO"}, {"equation": "O–H* + Ru(tmm)(CO)₃ → O–Ru(CO)₃(tmm·H)*"}, {"equation": "Ru(tmm)(CO)₃ → C₇H₅O₃Ru* + H*, by C–H scission, and then H₂O leaves to the gas"}, {"equation": "[C₄H₉O₃P]* + Ru(tmm)(CO)₃ → [C₄H₉O₃P]Ru(tmm)(CO)₂* + CO, where the inhibitor's group is in square brackets", "vibrations": "estimated", "over_its_transition_state_from_the_bound_molecule": {"log10_prefactor_per_second_at_250_C": 13.1, "log10_rate_constant_per_second": {"r²SCAN+rVV10": [-10.8, -6.2, -3.1], "rev-vdW-DF2": [-9.3, -5.0, -2.1], "optB88-vdW": [-9.0, -4.8, -1.9], "HSE06-D3(BJ)": [-10.7, -6.1, -3.0], "spread": [1.8, 1.4, 1.2]}}, "log10_rate_per_site_per_second_if_it_were_the_only_reaction": {"r²SCAN+rVV10": [-13.8, -11.3, -9.5], "rev-vdW-DF2": [-14.0, -11.5, -9.7], "optB88-vdW": [-9.5, -7.7, -6.5], "HSE06-D3(BJ)": [-13.6, -11.2, -9.4], "spread": [4.5, 3.8, 3.2]}}]}}, "run_times": ["annealing of the layer with the learned potential PET-MAD and D3(BJ), 2 runs (177 to 196 atoms): 531 to 1,301 s each on 16 vCPUs (AMD EPYC).", "search for the precursor's poses on the layer with the learned potential PET-MAD and D3(BJ), 2 runs (194 to 213 atoms): 1,082 to 1,650 s each on 16 vCPUs (Intel Xeon).", "search for the precursor's reaction in the layer with the learned potential PET-MAD and D3(BJ), 10 runs (194 to 213 atoms): 3,362 to 5,469 s each on 16 vCPUs (AMD EPYC, Intel Xeon).", "r²SCAN+rVV10 relaxation of a molecule in the DFT code, with the learned potential PET-MAD choosing the steps, 4 runs (2 to 17 atoms): 14 to 42 s each on 8 vCPUs (AMD EPYC, Intel Xeon).", "r²SCAN+rVV10 single point of a molecule in the DFT code, with a search for lower electronic states, 4 runs (2 to 17 atoms): 18 to 45 s each on 8 vCPUs (AMD EPYC, Intel Xeon).", "r²SCAN+rVV10 relaxation, with the learned potential PET-MAD, given Zn for Co, choosing the steps, 34 runs (177 to 213 atoms): 371 to 5,026 s each on 16 vCPUs (AMD EPYC, Intel Xeon).", "anneals by molecular dynamics, and relaxations with a learned potential, and not DFT, 13 runs (194 to 213 atoms): 138 to 223 s each on one shared H100.", "r²SCAN+rVV10 single point, with a search for lower electronic states, 29 runs (177 to 213 atoms): 314 to 1,875 s each on 16 vCPUs (AMD EPYC, Intel Xeon).", "r²SCAN+rVV10 search for a saddle in the DFT code, with the learned potential PET-MAD, given Zn for Co, choosing the steps, 14 runs (194 to 213 atoms): 894 to 6,457 s each on 16 vCPUs (AMD EPYC, Intel Xeon).", "r²SCAN+rVV10 held relaxation, with the learned potential PET-MAD, given Zn for Co, choosing the steps, 24 runs (194 to 213 atoms): 589 to 3,952 s each on 16 vCPUs (AMD EPYC, Intel Xeon).", "rev-vdW-DF2 single point, with a search for lower electronic states, 7 runs (177 to 213 atoms): 146 to 984 s each on 16 vCPUs (AMD EPYC, Intel Xeon).", "optB88-vdW single point, with a search for lower electronic states, 7 runs (177 to 213 atoms): 135 to 775 s each on 16 vCPUs (AMD EPYC, Intel Xeon).", "HSE06-D3(BJ) single point, with a search for lower electronic states, 7 runs (177 to 213 atoms): 1,444 to 6,536 s each on 16 vCPUs (AMD EPYC, Intel Xeon).", "rev-vdW-DF2 single point of a molecule in the DFT code, with a search for lower electronic states, 4 runs (2 to 17 atoms): 12 to 43 s each on 8 vCPUs (AMD EPYC, Intel Xeon).", "optB88-vdW single point of a molecule in the DFT code, with a search for lower electronic states, 4 runs (2 to 17 atoms): 10 to 43 s each on 8 vCPUs (AMD EPYC, Intel Xeon).", "HSE06-D3(BJ) single point of a molecule in the DFT code, with a search for lower electronic states (17 atoms): 16 s on one H200.", "HSE06-D3(BJ) single point of a molecule in the DFT code, with a search for lower electronic states, 3 runs (2 to 3 atoms): 11 to 44 s each on 8 vCPUs (AMD EPYC, Intel Xeon).", "rev-vdW-DF2 single points on 11 structures in the DFT code, with a search for lower electronic states, 2 runs (194 to 213 atoms): 1,837 to 2,517 s each on 16 vCPUs (AMD EPYC).", "optB88-vdW single points on 11 structures in the DFT code, with a search for lower electronic states, 2 runs (194 to 213 atoms): 5,380 to 7,793 s each on 16 vCPUs (Intel Xeon).", "HSE06-D3(BJ) single points on 11 structures in the DFT code, with a search for lower electronic states, 2 runs (194 to 213 atoms): 28,337 to 35,975 s each on 16 vCPUs (Intel Xeon).", "r²SCAN+rVV10 force constants by finite differences in the DFT code, 9 runs (177 to 194 atoms): 757 to 7,947 s each on 16 vCPUs (AMD EPYC, Intel Xeon).", "r²SCAN+rVV10 force constants by finite differences in the DFT code (17 atoms): 810 s on 8 vCPUs (AMD EPYC)."]}